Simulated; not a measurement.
{"material": "amorphous Mg₇₀Zn₃₀", "nominal_atomic_percent": {"Mg": 70.0, "Zn": 30.0}, "how_its_cells_were_made": "The learned potential PET-MAD-S 1.6 cooled 6 melts of about 100 atoms (starting temperature 1100 to 1200 K) at 13 to 14 K/ps, with its pressure corrected to DFT's, to 45% of their starting temperature, and then to 300 K in a few ps. VASP, in r²SCAN at one k-point, without spin, then relaxed each glass's atoms and volume at 0 K. So fast a quench leaves more disorder than a real glass has, and the composition may really crystallise or unmix.", "cell": "Number 4 of 6. One cell's values scatter about the glass's.", "atoms_in_the_cell": {"Mg": 70, "Zn": 30}, "structure": {"method": "A learned potential's quench, relaxed in r²SCAN by VASP.", "cubic_cell_side_angstrom": 12.571, "positions_angstrom": {"Mg": [[10.24, 3.33, 11.06], [5.17, 8.26, 5.19], [1.46, 9.55, 8.44], [5.81, 9.64, 11.19], [7.33, 3.38, 3.07], [9.26, 0.69, 9.66], [9.28, 8.97, 1.75], [2.62, 0.83, 2.71], [8.8, 3.48, 5.69], [0.18, 8.61, 5.79], [11.96, 4.65, 8.84], [0.64, 10.91, 11.01], [4.34, 10.93, 3.51], [7.25, 4.18, 8.42], [3.81, 2.29, 0.03], [7.33, 1.32, 7.36], [6.54, 10.23, 1.45], [4.73, 9.07, 8.41], [9.98, 6.35, 7.07], [7.6, 10.32, 4.2], [10.43, 0.81, 6.72], [6.33, 0.81, 1.81], [12.17, 12.38, 1.87], [10.85, 5.23, 4.27], [7.42, 6.13, 5.21], [7.98, 10.54, 9.13], [10.5, 9.74, 7.51], [10.74, 4.15, 1.43], [11.72, 8.66, 12.39], [11.81, 0.79, 11.42], [12.51, 5.68, 11.68], [7.68, 8.72, 6.81], [5.6, 4.75, 0.63], [5.2, 6.27, 7.62], [5.73, 11.31, 6.51], [1.39, 0.44, 8.34], [9.64, 6.46, 12.06], [2.08, 8.25, 11.27], [5.77, 12.44, 9.71], [0.69, 5.71, 6.42], [2.76, 5.25, 12.29], [10.82, 2.08, 3.68], [2.58, 8.41, 3.78], [12.17, 9.22, 2.78], [7.76, 11.92, 11.96], [8.23, 0.68, 4.39], [4.3, 8.12, 1.21], [0.56, 1.15, 5.31], [6.94, 2.3, 11.32], [6.98, 7.42, 0.22], [1.02, 3.76, 3.91], [4.42, 11.9, 0.08], [2.17, 6.08, 9.18], [1.57, 2.94, 10.27], [11.49, 7.65, 9.54], [4.19, 1.66, 7.79], [4.15, 3.46, 2.97], [2.06, 10.36, 1.22], [0.69, 2.65, 0.91], [3.42, 5.59, 5.06], [7.77, 7.54, 9.61], [8.55, 5.97, 2.39], [10.69, 11.23, 4.54], [9.84, 8.07, 4.54], [5.27, 1.11, 4.6], [9.42, 1.49, 0.79], [5.67, 3.74, 5.85], [1.29, 11.11, 4.19], [4.6, 3.87, 10.0], [4.84, 6.84, 10.71]], "Zn": [[3.29, 10.59, 10.46], [8.23, 4.04, 0.44], [10.54, 10.3, 10.32], [8.51, 11.43, 6.56], [11.19, 6.85, 1.95], [8.69, 9.25, 11.63], [3.03, 2.61, 5.44], [6.9, 8.0, 3.0], [2.8, 7.58, 6.83], [9.44, 5.43, 9.55], [1.4, 7.58, 1.26], [1.8, 0.36, 12.52], [3.35, 4.27, 7.49], [7.14, 5.14, 10.94], [0.58, 6.63, 3.77], [1.21, 3.04, 7.38], [11.53, 3.38, 6.23], [11.8, 1.95, 8.92], [11.64, 11.91, 8.86], [9.01, 11.74, 2.16], [3.05, 5.92, 2.4], [3.26, 0.74, 10.34], [3.12, 10.0, 6.09], [10.36, 11.16, 0.15], [0.69, 5.18, 1.66], [5.49, 5.93, 3.21], [9.69, 3.18, 8.21], [0.08, 11.28, 6.61], [3.58, 11.56, 8.17], [3.04, 12.55, 5.77]]}}, "density": {"method": "The volume that VASP's r²SCAN gave after the learned potential's quench.", "known_error": "Against 31 measured amorphous metals it was 3% high on average, and its root-mean-square error in a change was 9%.", "g_per_cm3": 3.06}, "resistivity": {"method": "Calculated by the Kubo–Greenwood formula, in r²SCAN without spin, by our plane-wave PAW DFT code, at 500 eV on a shifted 3×3×3 mesh. The formula's delta function is broadened to a half-width of 0.1 eV at 1/e of its height. The conductivity is averaged over the axes. The structure is VASP's relaxed one, with no thermal motion, so the temperature enters only by the Fermi function. Spin–orbit coupling, localisation beyond the cell, and a real sample's impurities, voids and surfaces are left out.", "known_error": "It narrowly missed our bar on 93 measured amorphous metals with under 40% of Mn, Fe and Co. It was about 10% low on average, and the root-mean-square error of the logarithm was 26% (32% among films), against 53% for one constant. By a split made afterwards, the 71 that are based on transition metals give 21% against 28%, with 83% of clearly different pairs in the right order, where our bar is 85%. All ten that measure over 300 µΩ cm came out at 0.4 to 0.7 of that. Only one of the 93 held nitrogen, and none was a boride or phosphide of an early transition metal.", "cautions": ["Some of these results are doubtful; see the notes after them."], "at_300_k_microohm_cm": 46.2, "at_other_broadenings_microohm_cm": {"0.05 eV": 47.8, "0.2 eV": 46.1, "0.4 eV": 51.9}, "notes_on_the_results": {"cautions": ["Among the 16 checked alloys that were calculated at under 100 µΩ cm, one constant did nearly as well as this method (27% against 24%), and so good a conductor can need a larger cell."]}}, "density_of_states": {"method": "Our sums over the same levels, in r²SCAN without spin, by our plane-wave PAW DFT code, each broadened by exp(−x²/s²) with s = 0.15 eV, and counting both spins.", "known_error": "It wasn't checked against measurements. A measured Sommerfeld coefficient is larger than the bare one, by the electrons' coupling to vibrations and spins.", "at_the_fermi_level_per_ev_and_atom": 0.36}, "run_times": ["r²SCAN ground state and Kubo–Greenwood sums in our DFT code (100 atoms): 196 s on 16 vCPUs (AMD EPYC)."]}